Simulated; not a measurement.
{"formula": "In5S5Cl", "space_group": "P2_1/m", "property": "refractive index and optical absorption", "method": {"name": "r²SCAN by independent particles, moved to HSE06's gap, without excitons, local fields, phonons or spin–orbit coupling", "program": "dft", "known_error": "In our tests on 54 crystals with direct gaps over 1.2 eV, it missed the refractive index measured below the gap by 3% on average, while Abbe numbers were about a quarter too high, and absorption near the edge was often only half the measured."}, "notes": ["The onsets share the error of HSE06's gap. In our tests on 150 semiconductors to which it gave 1 to 4 eV, HSE06 missed the measured gap by 0.3 eV on average, and was up to about 1 eV too narrow in ionic ones.", "Coordinates of k are in the reciprocal axes of the conventional cell.", "The remaining notes are on the crystal's structure and ground state.", "The gap in r²SCAN is typically 20 to 30% too narrow, by our tests."], "caution": "Some of these results are doubtful; see the notes after them.", "structure": {"cell": {"a": 8.979, "b": 3.932, "c": 15.253, "beta": 93.8}, "sites": [["In", "2e", 0.0429, 0.25, 0.1445], ["In", "2e", 0.1365, 0.25, 0.5635], ["In", "2e", 0.3665, 0.25, 0.3428], ["In", "2e", 0.6569, 0.25, 0.9457], ["In", "2e", 0.7622, 0.25, 0.2089], ["S", "2e", 0.0344, 0.25, 0.4005], ["S", "2e", 0.1665, 0.25, 1.0008], ["S", "2e", 0.3175, 0.25, 0.6998], ["S", "2e", 0.5348, 0.25, 0.0991], ["S", "2e", 0.791, 0.25, 0.7977], ["Cl", "2e", 0.673, 0.25, 0.4925]], "relaxed_in": "r²SCAN", "starting_structure": "a measured one from the Crystallography Open Database"}, "values": {"refractive_index_at_long_wavelengths": 2.63, "electronic_permittivity": 6.93, "refractive_index_at_589_nm": 2.91, "refractive_index_at_589_nm_by_polarisation": {"along b": 2.81, "nearly perpendicular to the ab plane": 2.85, "at 4° from a": 3.06}, "birefringence_at_long_wavelengths": 0.106, "birefringence_at_589_nm": 0.245, "abbe_number": null, "onset_of_direct_absorption_at_1_per_μm_eV": 2.07, "onset_above_band_gap_eV": 0.14, "onset_of_direct_absorption_at_10_per_μm_eV": 3.02, "direct_absorption_at_589_nm_per_μm": 0.99, "efficiency_of_an_ideal_solar_cell_0.5_μm_thick_by_direct_absorption_percent": 16.7}, "ground_state": {"method": "r²SCAN", "program": "dft", "energy_above_hull_meV_per_atom": 7, "magnetic_order": "none"}, "notes_on_the_results": {"notes": ["Every transition is moved up by 0.41 eV, which makes the least direct gap 2.03 eV, as in HSE06. The band gap in HSE06 is 1.93 eV, and without phonons nothing is absorbed between the two.", "The transition across r²SCAN's least direct gap, at a point near k = (0.16, 0, 0.32), is weak: its Kane energy 2|p|²/m is 0.25 eV, as a mean over polarisations. The first transition at that point whose mean Kane energy is 1 eV or more lies 1.10 eV higher.", "Some polarisation reaches 1 per μm at 2.03 eV, and at 2.79 eV all of them do, a spread of 0.77 eV. The first polarisation lies at 40° from a and the last along b, 90° apart. In between, the strongest absorption falls back to 1.7 per μm, at 2.23 eV.", "Up to 9 eV, the mean ε₂, smoothed, has a peak of 10 at 5.1 eV.", "Light of 589 nm lies above the direct gap, so the index there is the real part of a complex one, which we haven't tested and which can change fast with the wavelength. The mean index rises by 0.2434 from 656 to 486 nm, for an Abbe number of 7.8, which doesn't count, since the crystal absorbs at or near those wavelengths.", "Sunlight (AM1.5G) offers 16.2 mA/cm² above the band gap of 1.93 eV, of which a film 500 nm thick on a mirror, with no reflection at its front, absorbs 11.2 by direct transitions. With only the radiative loss of a perfect absorber with that gap, a film's efficiency would be 16.7%."]}, "run_times": {"this_property": ["HSE06 single point with band energies (22 atoms, 24 k-points, bands at 6 k-points): 42 s on 32 vCPUs (AMD EPYC).", "r²SCAN single point with independent-particle optics, 2 runs (22 atoms, 36 k-points): 36 s (1 k-point for the optics, 38 empty bands) and 19 min (99 empty bands) on 4 vCPUs (AMD EPYC).", "Together these used 99 vCPU-minutes."]}}